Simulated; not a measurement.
{"material": "Ti₅Si₃ on CdS(000-1)", "family": "semiconductors under one contact", "design": {"semiconductor": "CdS", "face": "(000-1)", "contact": "Ti5Si3"}, "name": "Ti₅Si₃ on CdS(000-1)", "semiconductor": "CdS", "semiconductor_face": "(000-1)", "contact": "Ti5Si3", "contact_structure": "Mn₅Si₃ type", "contact_space_group": "P6_3/mcm", "spin": "none, so any magnetic order is left out", "terminating_element": null, "segregated_element": null, "method": "Periodic cells of alternating semiconductor and contact, each with two interfaces and its own orientation of the contact, which takes the strain. The learned potential PET-MAD chose each cell's endings and arrangement. Our DFT code then relaxed all but the semiconductor's middle in r²SCAN (PAW, 480 eV). A barrier joins r²SCAN's Fermi level to the bulk's HSE06 band edges through the electrostatic potential in that middle, with spin–orbit coupling in the valence edge. It is the named face's, and the interface energy is the mean of that face's and the opposite one's. The interface energy is against the bulk semiconductor and the strained contact, whose strain energy is the learned potential's, at the chemical potentials given, which are in the middle of any range that is left free, and against the pure element for any added atoms. That with no reservoir has each cell at the potentials that favour it least, of those that the two crystals allow. A relaxation has settled once its forces are under 0.12 eV/Å and the next step promises under 0.03 eV, or once they are under 0.35 eV/Å and two steps have gained under 0.03 eV.", "check_against_measurements": {"summary": "The calculated electron barriers were compared with 84 published values, for cleanly laid metals and a few silicides on 16 semiconductors, and their difference between two semiconductors under one contact was 0.42 eV off (root mean square), or 0.38 eV without two partly finished cases. Diamond, SiC, GaN and ZnO were then set aside, as their barriers had been 0.6 to 1.2 eV off in separate checks of changing the contact, and on the other eleven it was 0.30 eV off, against 0.58 eV for predicting none, with barriers that were 0.16 eV too low on average, and nearly 0.4 eV on ZnS, ZnTe and CdTe. The difference between two contacts on one III–V crystal was worse than predicting none, and so was that between two nitrides or other such compounds on Si or Ge. On Ge, counting a later comparison, six of the seven contacts that were calculated under 0.35 eV measure 0.49 to 0.60. The ordered alloys, InAs, GaSb, AlSb, AlP, BP, BAs, BeTe, CdSe, the polar faces of CdS, compound contacts on any of these but Si and Ge, hole barriers, interface energies and the effect of changing the face are unchecked.", "properties": {"electron barrier": {"bar": "missed, with an error in a change of 0.42 eV, against a bar of 0.40 and 1.50 for predicting no change, once two partly finished cases are counted", "least_change_taken_as_resolved": "0.45 eV"}}, "failed": {"a barrier's change between two contacts on one III–V crystal": "an error in a change of 0.22 eV, against a bar of 0.40 and 0.17 for predicting no change", "a barrier's change between two nitrides or other such compounds on Si or Ge": "an error in a change of 0.36 eV, against a bar of 0.40 and 0.26 for predicting no change"}}, "notes": ["on this polar face the barrier is rough, as the potential's slope in the semiconductor's middle is followed in a straight line to the face", "every interface is clean and at 0 K; the search lets the outer 3 to 4 Å of each crystal mix, which for a reactive metal can take up most or all of the contact, as that may be only 11 Å thick", "the search is short and can miss the lowest arrangement, and the barriers have no image lowering or band bending", "the k-mesh is shifted to leave out the zone's centre, so states at a band's very edge aren't sampled; a negative barrier means that the Fermi level lies in the band, and its size is rough", "VASP supplied the band edges' small steps from the k-mesh to the true extrema, and the spin–orbit shift", "the search could add or remove outer atoms, so the element that meets the contact needn't be the one that usually ends this face"], "caution": "Some of these results are doubtful; see the notes after them.", "electron_barrier_eV": 0.44, "hole_barrier_eV": 1.73, "hse06_band_gap_eV": 2.16, "interface_energy_J_per_m2": -0.54, "interface_energy_with_no_reservoir_J_per_m2": 0.67, "values_are": "means over the cells", "cells_without_a_result": 0, "barrier_standard_error_eV": 0.14, "barrier_standard_error_is": "from the 0.14 eV by which such a contact's cells usually scatter", "chemical_potentials_against_the_elements_eV": {"Cd": -0.81, "S": -0.81, "Ti": -0.65, "Si": -1.08}, "cells": [{"contact_face": "(0001)", "contact_strains_percent": [-3.0, -3.0], "area_angstrom2": 45.2, "formula": "Cd20S26Si15Ti28", "electron_barrier_eV": 0.44, "hole_barrier_eV": 1.73, "interface_energy_J_per_m2": -0.54, "rough_electron_barrier_at_the_opposite_face_eV": -0.71, "k_mesh": [4, 4, 1], "largest_force_eV_per_angstrom": 0.076, "relaxation_settled": true, "thickest_mixed_layer_angstrom": 0.9, "contact_atoms": 43, "contact_atoms_over_3.6_angstrom_from_the_semiconductors": 26, "structure_from_the_learned_potential": {"lattice_angstrom": [[6.256, 3.612, 0.0], [-6.256, 3.612, 0.0], [-0.041, 2.025, 39.043]], "species": ["Ti", "Ti", "Si", "Si", "Si", "Ti", "Ti", "Ti", "Ti", "Ti", "S", "S", "S", "S", "Ti", "Cd", "Cd", "Cd", "S", "S", "S", "Cd", "Cd", "Cd", "S", "S", "S", "Cd", "Cd", "Cd", "S", "S", "S", "Cd", "Cd", "Cd", "S", "S", "S", "Cd", "Cd", "Cd", "S", "S", "S", "Cd", "Cd", "Cd", "S", "S", "S", "Cd", "Cd", "S", "S", "S", "S", "Ti", "Ti", "Ti", "Ti", "Ti", "Si", "Si", "Si", "Ti", "Ti", "Si", "Si", "Ti", "Ti", "Si", "Ti", "Ti", "Ti", "Si", "Si", "Si", "Ti", "Ti", "Ti", "Ti", "Ti", "Si", "Si", "Ti", "Ti", "Si", "Ti"], "cartesian_positions_angstrom": [[4.189, 2.685, -15.066], [-4.176, 2.689, -15.067], [-3.804, 4.902, -13.939], [3.815, 4.901, -13.94], [0.007, 5.511, -13.875], [0.007, 0.854, -13.797], [-1.589, 3.613, -13.712], [1.603, 3.613, -13.714], [-4.135, 2.702, -12.402], [4.148, 2.703, -12.404], [0.009, 2.548, -12.243], [0.006, 6.976, -11.391], [-2.505, 4.197, -11.336], [2.517, 4.195, -11.336], [0.006, 4.568, -11.268], [0.008, 0.104, -8.844], [-2.126, 3.551, -8.852], [2.146, 3.551, -8.852], [0.009, 4.812, -8.261], [4.173, 4.817, -8.041], [-4.155, 4.816, -8.041], [-4.17, 4.816, -5.5], [-2.085, 1.204, -5.5], [0.0, 4.816, -5.5], [-2.085, 3.612, -4.666], [0.0, 0.0, -4.666], [2.085, 3.612, -4.666], [-2.085, 3.612, -2.112], [0.0, 0.0, -2.112], [2.085, 3.612, -2.112], [-4.17, 4.816, -1.277], [-2.085, 1.204, -1.277], [0.0, 4.816, -1.277], [-4.17, 4.816, 1.277], [-2.085, 1.204, 1.277], [0.0, 4.816, 1.277], [-2.085, 3.612, 2.112], [0.0, 0.0, 2.112], [2.085, 3.612, 2.112], [-2.085, 3.612, 4.666], [0.0, 0.0, 4.666], [2.085, 3.612, 4.666], [-4.17, 4.816, 5.5], [-2.085, 1.204, 5.5], [0.0, 4.816, 5.5], [-0.019, 4.891, 7.935], [4.084, 4.888, 8.074], [2.157, 1.266, 8.075], [-0.011, 0.057, 8.878], [1.988, 3.634, 9.004], [-2.009, 3.636, 9.021], [0.012, 3.438, 10.673], [-0.056, 6.457, 11.226], [-3.721, 2.604, 12.42], [-0.03, 1.677, 12.448], [3.658, 2.603, 12.424], [-0.03, 4.695, 13.253], [4.079, 4.696, 13.419], [-4.143, 4.691, 13.418], [-1.616, 5.599, 14.787], [1.553, 5.602, 14.785], [-0.034, 2.86, 14.784], [-0.034, 0.28, 14.975], [2.398, 3.282, 14.976], [-2.466, 3.283, 14.981], [4.131, 4.689, 16.099], [-4.198, 4.691, 16.1], [3.752, 2.506, 17.428], [-3.819, 2.506, 17.427], [1.509, 3.8, 17.457], [-0.032, 6.473, 17.469], [-0.035, 1.84, 17.417], [-1.577, 3.8, 17.462], [4.14, 4.692, 18.737], [-4.209, 4.693, 18.738], [-0.035, 0.324, 20.055], [2.438, 3.268, 20.037], [-2.507, 3.267, 20.037], [1.503, 5.582, 20.05], [-1.573, 5.581, 20.051], [-0.034, 2.915, 20.041], [4.129, 4.698, 21.354], [-4.199, 4.699, 21.355], [3.75, 2.517, 22.667], [-3.817, 2.518, 22.672], [1.51, 3.811, 22.612], [-0.033, 6.481, 22.668], [-0.036, 1.852, 22.64], [-1.579, 3.811, 22.614]]}, "structure_relaxed_in_r2scan": {"lattice_angstrom": [[6.256, 3.612, 0.0], [-6.256, 3.612, 0.0], [-0.039, 2.05, 39.058]], "species": ["Ti", "Ti", "Si", "Si", "Si", "Ti", "Ti", "Ti", "Ti", "Ti", "S", "S", "S", "S", "Ti", "Cd", "Cd", "Cd", "S", "S", "S", "Cd", "Cd", "Cd", "S", "S", "S", "Cd", "Cd", "Cd", "S", "S", "S", "Cd", "Cd", "Cd", "S", "S", "S", "Cd", "Cd", "Cd", "S", "S", "S", "Cd", "Cd", "Cd", "S", "S", "S", "Cd", "Cd", "S", "S", "S", "S", "Ti", "Ti", "Ti", "Ti", "Ti", "Si", "Si", "Si", "Ti", "Ti", "Si", "Si", "Ti", "Ti", "Si", "Ti", "Ti", "Ti", "Si", "Si", "Si", "Ti", "Ti", "Ti", "Ti", "Ti", "Si", "Si", "Ti", "Ti", "Si", "Ti"], "cartesian_positions_angstrom": [[4.205, 2.67, -15.083], [-4.194, 2.67, -15.083], [-3.782, 4.866, -13.996], [3.793, 4.866, -13.996], [0.006, 5.485, -13.898], [0.006, 0.87, -13.837], [-1.578, 3.562, -13.689], [1.589, 3.562, -13.688], [-4.11, 2.672, -12.438], [4.121, 2.672, -12.438], [0.006, 2.514, -12.21], [0.005, 6.93, -11.469], [-2.492, 4.168, -11.32], [2.503, 4.168, -11.32], [0.005, 4.558, -11.293], [0.005, 0.14, -8.918], [-2.098, 3.558, -8.855], [2.107, 3.559, -8.855], [0.005, 4.875, -8.2], [4.166, 4.814, -8.027], [-4.156, 4.814, -8.026], [-4.17, 4.816, -5.5], [-2.085, 1.204, -5.5], [0.0, 4.816, -5.5], [-2.085, 3.612, -4.666], [0.0, 0.0, -4.666], [2.085, 3.612, -4.666], [-2.085, 3.612, -2.112], [0.0, 0.0, -2.112], [2.085, 3.612, -2.112], [-4.17, 4.816, -1.277], [-2.085, 1.204, -1.277], [0.0, 4.816, -1.277], [-4.17, 4.816, 1.277], [-2.085, 1.204, 1.277], [0.0, 4.816, 1.277], [-2.085, 3.612, 2.112], [0.0, 0.0, 2.112], [2.085, 3.612, 2.112], [-2.085, 3.612, 4.666], [0.0, 0.0, 4.666], [2.085, 3.612, 4.666], [-4.17, 4.816, 5.5], [-2.085, 1.204, 5.5], [0.0, 4.816, 5.5], [-0.01, 4.882, 7.953], [4.085, 4.895, 8.105], [2.157, 1.278, 8.107], [-0.01, 0.063, 8.807], [1.998, 3.65, 8.982], [-2.013, 3.65, 8.987], [0.004, 3.605, 10.755], [-0.045, 6.498, 11.225], [-3.752, 2.549, 12.496], [-0.031, 1.669, 12.384], [3.685, 2.552, 12.494], [-0.032, 4.643, 13.344], [4.098, 4.671, 13.46], [-4.163, 4.667, 13.46], [-1.576, 5.57, 14.819], [1.512, 5.57, 14.818], [-0.033, 2.865, 14.834], [-0.032, 0.296, 15.094], [2.427, 3.257, 15.039], [-2.492, 3.257, 15.043], [4.113, 4.687, 16.147], [-4.179, 4.688, 16.147], [3.759, 2.501, 17.446], [-3.825, 2.501, 17.444], [1.523, 3.788, 17.508], [-0.033, 6.455, 17.554], [-0.033, 1.821, 17.406], [-1.588, 3.788, 17.509], [4.147, 4.689, 18.765], [-4.213, 4.688, 18.765], [-0.033, 0.328, 20.116], [2.424, 3.275, 20.044], [-2.49, 3.275, 20.045], [1.528, 5.596, 20.064], [-1.594, 5.596, 20.065], [-0.033, 2.921, 20.039], [4.106, 4.702, 21.374], [-4.172, 4.703, 21.374], [3.754, 2.521, 22.723], [-3.82, 2.521, 22.723], [1.522, 3.809, 22.602], [-0.033, 6.469, 22.689], [-0.033, 1.844, 22.625], [-1.589, 3.809, 22.602]]}}], "notes_on_the_results": {"notes": ["in cell 1 the two interfaces together are rich in the semiconductor's anions, as the search could choose among a face's endings and add atoms; a real contact with fewer to draw on could have another barrier", "a negative interface energy may mean that the two crystals gain by reacting, or may come from where a free chemical potential was put in its range. The barrier is that of the arrangements found, and another search could give a different one", "the search could add or remove atoms at the chemical potentials given, as if from a reservoir, and the interface energy includes what that gained; had the two crystals been their only source, with pure elements left over, the same cells would give 0.67 J/m², or less if those elements reacted in turn", "the calculated gap is 0.2 to 0.4 eV narrower than the measured one"]}, "run_times": ["structure search with the learned potential PET-MAD (89 atoms): 646 s on 16 vCPUs (AMD EPYC).", "r²SCAN relaxation in our DFT code (89 atoms): 100 s on 16 vCPUs (AMD EPYC).", "r²SCAN single point in our DFT code (89 atoms): 168 s on 16 vCPUs (AMD EPYC)."]}